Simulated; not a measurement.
{"formula": "Li3CrF6", "space_group": "C2/c", "property": "relaxed structure and formation energy", "method": {"name": "r²SCAN+U (U = 1 eV on Cr)", "program": "dft", "known_error": "On oxides and halides with a U in our tests, it missed measured formation enthalpies by 0.03 eV per atom and volumes by 1% on average. Its competing phases and elements may have used any of our builds. Put on one zero, their energies agreed within 0.13 meV per atom in nine of ten, but about one magnetic run in fifty ended in another state."}, "notes": ["The hull is built from a list of measured and predicted phases of these elements, in the same method. Most of those were relaxed by a learned potential and then loosely by DFT, which in a few left the potential's cell as it was.", "The energies of the metals with a U, and of O₂, F₂ and Cl₂, each have a shift that is fitted to measured formation enthalpies.", "In our tests on fluorides of Cr and Co, the method favoured the metal's higher valence by about 0.2 eV per metal atom, which bears on the energy above the hull.", "A label such as Li1 counts that element's sites, in the structure's order.", "The formation energy is relative to bcc Li, Cr's fitted energy and F₂'s fitted energy.", "In our tests on five chlorides and bromides, the gap in r²SCAN with a U was up to 1.5 eV too narrow. We have tested no fluoride, whose gap may be several eV too narrow.", "r²SCAN+U can choose the wrong magnetic order, or give one to a crystal that really has none."], "caution": "Some of these results are doubtful; see the notes after them.", "structure": {"cell": {"a": 14.241, "b": 8.577, "c": 9.935, "beta": 95.62}, "sites": [["Li", "4e", 0, 0.1858, 0.25], ["Li", "8f", 0.0203, 0.3482, 0.5318], ["Li", "8f", 0.1417, 0.1505, 0.7705], ["Li", "8f", 0.1682, 0.2967, 0.0495], ["Li", "8f", 0.2023, 0.1427, 0.4322], ["Cr", "4a", 0, 0, 0], ["Cr", "8f", 0.1622, 0.4975, 0.2926], ["F", "8f", 0.0731, 0.166, 0.4336], ["F", "8f", 0.0738, 0.0055, 0.1696], ["F", "8f", 0.0776, 0.163, 0.9379], ["F", "8f", 0.0804, 0.4905, 0.9345], ["F", "8f", 0.091, 0.3387, 0.193], ["F", "8f", 0.0971, 0.3408, 0.6918], ["F", "8f", 0.232, 0.3376, 0.8858], ["F", "8f", 0.24, 0.3432, 0.3903], ["F", "8f", 0.2497, 0.4785, 0.1566]], "relaxed_in": "r²SCAN+U (U = 1 eV on Cr)", "before_relaxation": {"source": "a calculated one from the Materials Project", "space_group": "C2/c", "cell": {"a": 14.164, "b": 8.541, "c": 9.891, "beta": 95.67}, "sites": [["Li", "4e", 0, 0.1855, 0.25], ["Li", "8f", 0.0199, 0.3474, 0.5317], ["Li", "8f", 0.1429, 0.15, 0.7706], ["Li", "8f", 0.168, 0.2998, 0.0477], ["Li", "8f", 0.202, 0.1431, 0.4332], ["Cr", "4a", 0, 0, 0], ["Cr", "8f", 0.1622, 0.4978, 0.2918], ["F", "8f", 0.073, 0.1675, 0.4336], ["F", "8f", 0.0744, 0.0063, 0.1705], ["F", "8f", 0.0781, 0.1633, 0.9371], ["F", "8f", 0.0813, 0.49, 0.9359], ["F", "8f", 0.0897, 0.3393, 0.1917], ["F", "8f", 0.0962, 0.3395, 0.6919], ["F", "8f", 0.2333, 0.337, 0.8847], ["F", "8f", 0.2412, 0.3422, 0.3885], ["F", "8f", 0.2491, 0.4784, 0.1539]]}}, "values": {"formation_energy_eV_per_atom": -3.155, "energy_above_hull_meV_per_atom": 0, "band_gap_eV": 4.07, "gap_is_direct": true, "least_direct_gap_eV": 4.07, "density_g_per_cm3": 3.08, "volume_Å3_per_atom": 10.06, "magnetic_order": "ferromagnetic", "kind_of_order_is_decided_in_this_method": false, "net_moment_μB_per_formula_unit": 3.0, "dimensions_of_bonding": 3, "is_polar": false, "nearest_neighbours_Å": {"Li–F": 1.83, "Cr–F": 1.9}, "neighbours": {"Li1 and Li4": "6 F at 1.89 to 2.31 Å [LiF₆ octahedron, uneven bonds, angles 75 to 109°]", "Li2": "6 F (5 at 1.84 to 2.15 and 1 at 2.61 Å) [LiF₆ octahedron, uneven bonds, angles 75 to 105°]", "Li3": "6 F (4 at 1.88 to 1.98 and 2 at 2.29 to 2.43 Å) [LiF₆ octahedron, uneven bonds, angles 72 to 105°]", "Li5": "4 F at 1.83 to 1.87 Å [LiF₄ tetrahedron, angles 92 to 120°]", "Cr1 and Cr2": "6 F at 1.90 to 1.93 Å [CrF₆ octahedron, angles 85 to 95°]", "F1": "3 Li (1 at 1.85, 1 at 2.02 and 1 at 2.03 Å) and 1 Cr at 1.92 Å", "F2 and F6": "2 Li at 1.84 to 2.07 Å and 1 Cr at 1.90 Å", "F3": "1 Cr at 1.92 Å and 3 Li (2 at 1.98 and 1 at 2.15 Å)", "F4, F7 and F8": "1 Cr at 1.91 to 1.93 Å and 3 Li (2 at 1.86 to 1.97 and 1 at 2.29 to 2.43 Å)", "F5": "1 Cr at 1.91 Å and 3 Li (1 at 1.92, 1 at 1.97 and 1 at 2.61 Å)", "F9": "3 Li (1 at 1.83, 1 at 1.98 and 1 at 2.16 Å) and 1 Cr at 1.93 Å"}, "shortest_distances_of_other_pairs_Å": {"Li–Li": 2.59, "Li–Cr": 2.95}, "lowest_mixture_of_other_formulas": [{"formula": "Li2CrF5", "space_group": "C2/c", "share_of_atoms": 0.8, "formation_energy_eV_per_atom": -3.131, "structure_is_by_analogy": true}, {"formula": "LiF", "space_group": "Fm-3m", "share_of_atoms": 0.2, "formation_energy_eV_per_atom": -3.182, "structure_is_from": "the Materials Project"}], "energy_above_that_mixture_meV_per_atom": -14}, "notes_on_the_results": {"notes": ["DFT reaches this structure both by itself and after a learned potential has taken the relaxation's first steps. No distortion of lower symmetry was looked for, except any that an order of spins or orbitals brings, so the crystal may be unstable against one.", "The lowest orders that were compared lie within 1 meV per magnetic atom of each other, so in this method the crystal would order only below about 10 K, if at all, unless other pairs of spins couple more strongly.", "Through its 4 to 6 F, each Li shares a face with 0 to 1 Li, edges with 1 to 3 Li and 0 to 2 Cr, and corners with 3 to 6 Li (Li–F–Li 107 to 125°) and 2 to 4 Cr. Through its 6 F, Cr1 shares edges with 4 Li, and corners with 8 Li. Through its 6 F, Cr2 shares edges with 4 Li, and corners with 9 Li.", "Another structure of this formula, one built by analogy with a form of Na₃CrF₆, in space group P2_1/c, lies 21 meV per atom above the crystal.", "The relaxed crystal is itself among the listed phases, one from the Materials Project, and the Materials Project or the COD lists a sample in its space group.", "The magnetic order is undecided, since the lowest states are too close to rank with confidence.", "Occupations of the d shells' natural orbitals, out of 1 for each spin, with U = 1 eV on Cr: Cr1, majority 0.98 × 3, 0.25, 0.23 and minority 0.21, 0.19, 0.09 × 2, 0.08; Cr2, majority 0.98 × 3, 0.24 × 2 and minority 0.20, 0.19, 0.09, 0.08 × 2.", "The band gap is direct, at Γ. Both edges of the gap belong to the majority spin. The valence bands are as high at the zone-boundary point k = (0.5, 0.5, 0), to within 0.01 eV. Here k is in the reciprocal axes of the conventional cell."]}, "run_times": {"relaxation_and_ground_state": ["The learned potential PET-OMat, first guess at the structure, which DFT may not use (60 atoms): 10 s on 4 vCPUs (Intel Xeon).", "r²SCAN+U single point, 28 runs: from 12 s (60 atoms, 18 k-points, light settings) to 63 s (60 atoms, 72 k-points, spin-polarised) on 16 vCPUs, summing to 12 min.", "r²SCAN+U relaxation, 2 runs (60 atoms, spin-polarised): 25 s (16 k-points, 4 steps) and 30 s (18 k-points, 6 steps) on 16 vCPUs (AMD EPYC).", "r²SCAN+U single point with band energies, 2 runs (60 atoms, 72 k-points, spin-polarised): 46 s (bands at 15 k-points) and 82 s (bands at 60 k-points) on 16 vCPUs (AMD EPYC).", "Together these used 3.9 vCPU-hours."]}}